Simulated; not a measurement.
{"series": "The ions of HfCl4L (L neutral), in the gas", "what_changes": "the ligand L", "about": "These values are gathered from the members' own records, and the series may have further members that aren't given here. A pair of members is compared in the methods that have both. The methods disagree on it if two put it in opposite orders, each by more than any stated margin, and it's otherwise too close to tell if one is within that margin. Signs are counted likewise. A percentage is null where the mean size is within the margin. Agreement between methods doesn't show that they're right.", "quantities": [{"quantity": "the vertical ionisation energy, in eV", "methods_and_checks": ["Single points in PySCF, in a triple-zeta basis with diffuse functions (quadruple zeta for CCSD(T)), on ωB97X-D3(BJ) structures, with a shared spin–orbit shift and, unless the value is vertical, zero-point energy. A member may never have been made. The check that follows covers only the members that are marked as within it. On 24 measured vertical ionisation energies of transition metals' compounds (d⁰ and d¹⁰ halides and oxides, metallocenes and two carbonyls), ωB97M-V is off by a mean of 0.22 eV (2.3%), which passes the limit of 5% that was set beforehand, as do its trends."], "members": [{"member": "HfCl4(C2H4) (L = C2H4, ethylene)", "ωB97M-V": 10.85, "PBE0-D3(BJ)": 10.45, "r²SCAN-D4": 10.19, "B2GP-PLYP-D3(BJ)": 10.84, "CCSD(T)": 11.05}, {"member": "HfCl4(CO) (L = CO, carbonyl)", "ωB97M-V": 11.6, "PBE0-D3(BJ)": 11.14, "r²SCAN-D4": 10.83, "B2GP-PLYP-D3(BJ)": 11.56, "CCSD(T)": 11.65}, {"member": "HfCl4(PH3) (L = PH3, phosphine)", "ωB97M-V": 10.55, "PBE0-D3(BJ)": 10.17, "r²SCAN-D4": 9.92, "B2GP-PLYP-D3(BJ)": 10.44, "CCSD(T)": 10.66}, {"member": "HfCl4(PMe3) (L = PMe3, trimethylphosphine)", "ωB97M-V": 9.51, "PBE0-D3(BJ)": 9.2, "r²SCAN-D4": 8.98, "B2GP-PLYP-D3(BJ)": 9.41}, {"member": "HfCl4(AsH3) (L = AsH3, arsine)", "ωB97M-V": 10.45, "PBE0-D3(BJ)": 10.12, "r²SCAN-D4": 9.9, "B2GP-PLYP-D3(BJ)": 10.36, "CCSD(T)": 10.54}, {"member": "HfCl4(NH3) (L = NH3, ammine)", "ωB97M-V": 11.11, "PBE0-D3(BJ)": 10.67, "r²SCAN-D4": 10.37, "B2GP-PLYP-D3(BJ)": 11.09, "CCSD(T)": 11.19}, {"member": "HfCl4(NHMe2) (L = NHMe2, dimethylamine)", "ωB97M-V": 10.88, "PBE0-D3(BJ)": 10.41, "r²SCAN-D4": 10.07, "B2GP-PLYP-D3(BJ)": 10.83}, {"member": "HfCl4(NMe3) (L = NMe3, trimethylamine)", "ωB97M-V": 10.73, "PBE0-D3(BJ)": 10.25, "r²SCAN-D4": 9.89, "B2GP-PLYP-D3(BJ)": 10.68}, {"member": "HfCl4(py) (L = py, pyridine)", "ωB97M-V": 10.5, "PBE0-D3(BJ)": 9.97, "r²SCAN-D4": 9.64, "B2GP-PLYP-D3(BJ)": 10.59}, {"member": "HfCl4(NCMe) (L = NCMe, acetonitrile)", "ωB97M-V": 10.77, "PBE0-D3(BJ)": 10.31, "r²SCAN-D4": 10.0, "B2GP-PLYP-D3(BJ)": 10.74, "CCSD(T)": 10.86}, {"member": "HfCl4(OH2) (L = OH2, aqua)", "ωB97M-V": 11.28, "PBE0-D3(BJ)": 10.84, "r²SCAN-D4": 10.54, "B2GP-PLYP-D3(BJ)": 11.25, "CCSD(T)": 11.35}, {"member": "HfCl4(OMe2) (L = OMe2, dimethyl ether)", "ωB97M-V": 10.96, "PBE0-D3(BJ)": 10.52, "r²SCAN-D4": 10.15, "B2GP-PLYP-D3(BJ)": 10.92}, {"member": "HfCl4(thf) (L = thf, tetrahydrofuran)", "ωB97M-V": 10.82, "PBE0-D3(BJ)": 10.27, "r²SCAN-D4": 9.85, "B2GP-PLYP-D3(BJ)": 10.78}, {"member": "HfCl4(SMe2) (L = SMe2, dimethyl sulfide)", "ωB97M-V": 10.06, "PBE0-D3(BJ)": 9.75, "r²SCAN-D4": 9.52, "B2GP-PLYP-D3(BJ)": 10.01}], "agreement": {"margin": 0.05, "all methods": {"on_each_member's_sign": {"agree": 14, "disagree": 0}, "on_each_pair's_order": {"agree": 77, "disagree": 3, "too_close_to_tell": 11}}, "PBE0-D3(BJ) against ωB97M-V": {"on_each_member's_sign": {"agree": 14, "disagree": 0}, "on_each_pair's_order": {"agree": 83, "disagree": 0, "too_close_to_tell": 8}, "mean_difference": -0.429, "mean_absolute_difference_as_percent_of_the_mean_size": 4.0, "mean_absolute_difference_in_changes_between_members_as_percent_of_their_mean_size": 15.2}, "r²SCAN-D4 against ωB97M-V": {"on_each_member's_sign": {"agree": 14, "disagree": 0}, "on_each_pair's_order": {"agree": 78, "disagree": 1, "too_close_to_tell": 12}, "mean_difference": -0.73, "mean_absolute_difference_as_percent_of_the_mean_size": 6.8, "mean_absolute_difference_in_changes_between_members_as_percent_of_their_mean_size": 27.0}, "B2GP-PLYP-D3(BJ) against ωB97M-V": {"on_each_member's_sign": {"agree": 14, "disagree": 0}, "on_each_pair's_order": {"agree": 84, "disagree": 0, "too_close_to_tell": 7}, "mean_difference": -0.0407, "mean_absolute_difference_as_percent_of_the_mean_size": 0.5, "mean_absolute_difference_in_changes_between_members_as_percent_of_their_mean_size": 8.7}, "CCSD(T) against ωB97M-V": {"on_each_member's_sign": {"agree": 7, "disagree": 0}, "on_each_pair's_order": {"agree": 21, "disagree": 0}, "mean_difference": 0.0986, "mean_absolute_difference_as_percent_of_the_mean_size": 0.9, "mean_absolute_difference_in_changes_between_members_as_percent_of_their_mean_size": 10.3}}}, {"quantity": "the adiabatic ionisation energy, in eV", "methods_and_checks": ["Single points in PySCF, in a triple-zeta basis with diffuse functions (quadruple zeta for CCSD(T)), on ωB97X-D3(BJ) structures, with a shared spin–orbit shift and, unless the value is vertical, zero-point energy. A member may never have been made. Each ion has the lowest form that any start reached. Other isomers weren't searched for, and may lie lower. The check that follows covers only the members that are marked as within it. On 23 measured adiabatic ionisation energies of transition metals' compounds (small oxides, carbonyls, Cp compounds and three monofluorides), ωB97M-V is off by a mean of 0.22 eV (2.9%), which passes the limit of 5% that was set beforehand, as do its trends."], "members": [{"note": "HfCl4(C2H4)⁺ has 2 stretched or broken Hf–C bonds (3.93, 4.24 Å). Without the long bonds, its pieces are HfCl4 (Hirshfeld charge +0.43) and C2H4 (Hirshfeld charge +0.57). They share the spin, and are closest at Cl and C (2.40 Å). DFT tends to favour such a sharing of the charge falsely. So this value isn't comparable with an intact ion's.", "ωB97M-V": 9.78, "PBE0-D3(BJ)": 9.59, "r²SCAN-D4": 9.5, "B2GP-PLYP-D3(BJ)": 9.81, "CCSD(T)": 9.95}, {"ωB97M-V": 10.63, "PBE0-D3(BJ)": 10.43, "r²SCAN-D4": 10.39, "B2GP-PLYP-D3(BJ)": 10.58, "CCSD(T)": 10.7}, {"note": "HfCl4(PH3)⁺ has 1 stretched or broken Hf–P bond (3.90 Å). Without the long bond, its pieces are HfCl4 (Hirshfeld charge +0.36) and PH3 (Hirshfeld charge +0.64). They share the spin, and are closest at Cl and P (2.69 Å). DFT tends to favour such a sharing of the charge falsely. So this value isn't comparable with an intact ion's.", "ωB97M-V": 9.6, "PBE0-D3(BJ)": 9.45, "r²SCAN-D4": 9.37, "B2GP-PLYP-D3(BJ)": 9.6, "CCSD(T)": 9.68}, {"ωB97M-V": 8.47, "PBE0-D3(BJ)": 8.31, "r²SCAN-D4": 8.2, "B2GP-PLYP-D3(BJ)": 8.48}, {"note": "HfCl4(AsH3)⁺ has 1 stretched or broken Hf–As bond (3.97 Å). Without the long bond, its pieces are HfCl4 (Hirshfeld charge +0.33) and AsH3 (Hirshfeld charge +0.68). They share the spin, and are closest at Cl and As (2.81 Å). DFT tends to favour such a sharing of the charge falsely. So this value isn't comparable with an intact ion's.", "ωB97M-V": 9.44, "PBE0-D3(BJ)": 9.36, "r²SCAN-D4": 9.32, "B2GP-PLYP-D3(BJ)": 9.51, "CCSD(T)": 9.5}, {"ωB97M-V": 10.04, "PBE0-D3(BJ)": 9.84, "r²SCAN-D4": 9.8, "B2GP-PLYP-D3(BJ)": 10.02, "CCSD(T)": 10.14}, {"note": "HfCl4(NHMe2)⁺ has 1 stretched or broken Hf–N bond (4.23 Å). Without the long bond, its pieces are HfCl4 (Hirshfeld charge +0.15) and C2H7N (Hirshfeld charge +0.85). So this value isn't comparable with an intact ion's.", "ωB97M-V": 8.97, "PBE0-D3(BJ)": 8.73, "r²SCAN-D4": 8.63, "B2GP-PLYP-D3(BJ)": 9.0}, {"note": "HfCl4(NMe3)⁺ has 1 stretched or broken Hf–N bond (4.16 Å). Without the long bond, its pieces are HfCl4 (Hirshfeld charge +0.11) and C3H9N (Hirshfeld charge +0.90). So this value isn't comparable with an intact ion's.", "ωB97M-V": 8.53, "PBE0-D3(BJ)": 8.28, "r²SCAN-D4": 8.18, "B2GP-PLYP-D3(BJ)": 8.59}, {"ωB97M-V": 9.53, "PBE0-D3(BJ)": 9.32, "r²SCAN-D4": 9.28, "B2GP-PLYP-D3(BJ)": 9.49}, {"ωB97M-V": 9.65, "PBE0-D3(BJ)": 9.44, "r²SCAN-D4": 9.4, "B2GP-PLYP-D3(BJ)": 9.64, "CCSD(T)": 9.78}, {"ωB97M-V": 10.2, "PBE0-D3(BJ)": 10.01, "r²SCAN-D4": 9.97, "B2GP-PLYP-D3(BJ)": 10.18, "CCSD(T)": 10.29}, {"ωB97M-V": 9.82, "PBE0-D3(BJ)": 9.63, "r²SCAN-D4": 9.59, "B2GP-PLYP-D3(BJ)": 9.78}, {"ωB97M-V": 9.66, "PBE0-D3(BJ)": 9.44, "r²SCAN-D4": 9.4, "B2GP-PLYP-D3(BJ)": 9.61}, {"ωB97M-V": 9.03, "PBE0-D3(BJ)": 8.86, "r²SCAN-D4": 8.76, "B2GP-PLYP-D3(BJ)": 9.06}]}, {"quantity": "the adiabatic electron affinity, in eV", "methods_and_checks": ["Single points in PySCF, in a triple-zeta basis with diffuse functions (quadruple zeta for CCSD(T)), on ωB97X-D3(BJ) structures, with a shared spin–orbit shift and, unless the value is vertical, zero-point energy. A member may never have been made. Each ion has the lowest form that any start reached. Other isomers weren't searched for, and may lie lower. The check that follows covers only the members that are marked as within it. On 36 measured adiabatic electron affinities of transition metals' compounds (mostly oxides and carbonyls, with only two halides), ωB97M-V is off by a mean of 0.20 eV (9.8%), which passes the limit of 12% that was set beforehand, as do its trends."], "members": [{"member": "HfCl4(C2H4) (L = C2H4, ethylene)", "ωB97M-V": 1.98, "PBE0-D3(BJ)": 2.03, "r²SCAN-D4": 2.06, "B2GP-PLYP-D3(BJ)": 1.93, "CCSD(T)": 1.95}, {"member": "HfCl4(CO) (L = CO, carbonyl)", "ωB97M-V": 1.86, "PBE0-D3(BJ)": 2.04, "r²SCAN-D4": 2.1, "B2GP-PLYP-D3(BJ)": 1.83, "CCSD(T)": 1.79}, {"member": "HfCl4(PH3) (L = PH3, phosphine)", "ωB97M-V": 1.08, "PBE0-D3(BJ)": 1.09, "r²SCAN-D4": 1.11, "B2GP-PLYP-D3(BJ)": 0.98, "CCSD(T)": 1.04}, {"member": "HfCl4(PMe3) (L = PMe3, trimethylphosphine)", "ωB97M-V": 0.88, "PBE0-D3(BJ)": 0.81, "r²SCAN-D4": 0.81, "B2GP-PLYP-D3(BJ)": 0.74}, {"member": "HfCl4(AsH3) (L = AsH3, arsine)", "ωB97M-V": 1.09, "PBE0-D3(BJ)": 1.09, "r²SCAN-D4": 1.11, "B2GP-PLYP-D3(BJ)": 0.99, "CCSD(T)": 1.05}, {"member": "HfCl4(NH3) (L = NH3, ammine)", "ωB97M-V": 0.79, "PBE0-D3(BJ)": 0.74, "r²SCAN-D4": 0.72, "B2GP-PLYP-D3(BJ)": 0.66, "CCSD(T)": 0.75}, {"member": "HfCl4(NHMe2) (L = NHMe2, dimethylamine)", "ωB97M-V": 0.77, "PBE0-D3(BJ)": 0.7, "r²SCAN-D4": 0.7, "B2GP-PLYP-D3(BJ)": 0.62}, {"member": "HfCl4(NMe3) (L = NMe3, trimethylamine)", "ωB97M-V": 0.69, "PBE0-D3(BJ)": 0.62, "r²SCAN-D4": 0.62, "B2GP-PLYP-D3(BJ)": 0.52}, {"member": "HfCl4(py) (L = py, pyridine)", "ωB97M-V": 1.44, "PBE0-D3(BJ)": 1.54, "r²SCAN-D4": 1.61, "B2GP-PLYP-D3(BJ)": 1.33}, {"member": "HfCl4(NCMe) (L = NCMe, acetonitrile)", "note": "HfCl4(NCMe)⁻ has 1 new Hf–C contact at a bonding distance (2.32 Å). So this value isn't comparable with an intact ion's.", "ωB97M-V": 1.29, "PBE0-D3(BJ)": 1.39, "r²SCAN-D4": 1.42, "B2GP-PLYP-D3(BJ)": 1.22, "CCSD(T)": 1.25}, {"member": "HfCl4(OH2) (L = OH2, aqua)", "ωB97M-V": 0.96, "PBE0-D3(BJ)": 0.92, "r²SCAN-D4": 0.91, "B2GP-PLYP-D3(BJ)": 0.83, "CCSD(T)": 0.91}, {"member": "HfCl4(OMe2) (L = OMe2, dimethyl ether)", "ωB97M-V": 0.75, "PBE0-D3(BJ)": 0.69, "r²SCAN-D4": 0.68, "B2GP-PLYP-D3(BJ)": 0.6}, {"member": "HfCl4(thf) (L = thf, tetrahydrofuran)", "ωB97M-V": 0.64, "PBE0-D3(BJ)": 0.58, "r²SCAN-D4": 0.57, "B2GP-PLYP-D3(BJ)": 0.49}, {"member": "HfCl4(SMe2) (L = SMe2, dimethyl sulfide)", "note": "HfCl4(SMe2)⁻ has 1 stretched or broken C–S bond (3.17 Å). Without the long bond, its pieces are CH3Cl4HfS (Hirshfeld charge -0.99) and CH3 (Hirshfeld charge -0.01). So this value isn't comparable with an intact ion's. That form came from a start with a ligand already split, which anions with most other ligands didn't have.", "ωB97M-V": 1.01, "PBE0-D3(BJ)": 0.98, "r²SCAN-D4": 1.17, "B2GP-PLYP-D3(BJ)": 1.04}], "agreement": {"margin": 0.05, "all methods": {"on_each_member's_sign": {"agree": 14, "disagree": 0}, "on_each_pair's_order": {"agree": 82, "disagree": 2, "too_close_to_tell": 7}}, "PBE0-D3(BJ) against ωB97M-V": {"on_each_member's_sign": {"agree": 14, "disagree": 0}, "on_each_pair's_order": {"agree": 84, "disagree": 0, "too_close_to_tell": 7}, "mean_difference": -0.000714, "mean_absolute_difference_as_percent_of_the_mean_size": 5.8, "mean_absolute_difference_in_changes_between_members_as_percent_of_their_mean_size": 18.8}, "r²SCAN-D4 against ωB97M-V": {"on_each_member's_sign": {"agree": 14, "disagree": 0}, "on_each_pair's_order": {"agree": 82, "disagree": 2, "too_close_to_tell": 7}, "mean_difference": 0.0257, "mean_absolute_difference_as_percent_of_the_mean_size": 8.5, "mean_absolute_difference_in_changes_between_members_as_percent_of_their_mean_size": 26.6}, "B2GP-PLYP-D3(BJ) against ωB97M-V": {"on_each_member's_sign": {"agree": 14, "disagree": 0}, "on_each_pair's_order": {"agree": 83, "disagree": 1, "too_close_to_tell": 7}, "mean_difference": -0.104, "mean_absolute_difference_as_percent_of_the_mean_size": 9.9, "mean_absolute_difference_in_changes_between_members_as_percent_of_their_mean_size": 13.5}, "CCSD(T) against ωB97M-V": {"on_each_member's_sign": {"agree": 7, "disagree": 0}, "on_each_pair's_order": {"agree": 20, "disagree": 0, "too_close_to_tell": 1}, "mean_difference": -0.0443, "mean_absolute_difference_as_percent_of_the_mean_size": 3.4, "mean_absolute_difference_in_changes_between_members_as_percent_of_their_mean_size": 2.5}}}, {"quantity": "the peak of the total cross section for ionisation by electrons, in Å²", "methods_and_checks": ["The binary-encounter-Bethe (BEB) model, on PySCF's Hartree–Fock orbitals with its threshold moved to DFT's ionisation energy, or on G₀W₀'s levels from ωB97X-D3(BJ). Both have core potentials beyond Ne. On 1 measured peak cross section of a transition metal's compound, BEB on Hartree–Fock's levels is off by 0.30 Å² (2.0%), but that is too few to judge."], "members": [{"member": "HfCl4(C2H4) (L = C2H4, ethylene)", "BEB on Hartree–Fock's levels": 20.1, "BEB on G₀W₀'s levels": 22.9}, {"member": "HfCl4(CO) (L = CO, carbonyl)", "BEB on Hartree–Fock's levels": 17.7, "BEB on G₀W₀'s levels": 20.0}, {"member": "HfCl4(PH3) (L = PH3, phosphine)", "BEB on Hartree–Fock's levels": 19.8, "BEB on G₀W₀'s levels": 22.6}, {"member": "HfCl4(PMe3) (L = PMe3, trimethylphosphine)", "BEB on Hartree–Fock's levels": 27.1, "BEB on G₀W₀'s levels": 31.1}, {"member": "HfCl4(AsH3) (L = AsH3, arsine)", "BEB on Hartree–Fock's levels": 20.1, "BEB on G₀W₀'s levels": 22.9}, {"member": "HfCl4(NH3) (L = NH3, ammine)", "BEB on Hartree–Fock's levels": 18.6, "BEB on G₀W₀'s levels": 20.9}, {"member": "HfCl4(NHMe2) (L = NHMe2, dimethylamine)", "BEB on Hartree–Fock's levels": 23.1, "BEB on G₀W₀'s levels": 26.2}, {"member": "HfCl4(NMe3) (L = NMe3, trimethylamine)", "BEB on Hartree–Fock's levels": 25.2, "BEB on G₀W₀'s levels": 28.9}, {"member": "HfCl4(py) (L = py, pyridine)", "BEB on Hartree–Fock's levels": 26.5, "BEB on G₀W₀'s levels": 30.7}, {"member": "HfCl4(NCMe) (L = NCMe, acetonitrile)", "BEB on Hartree–Fock's levels": 21.8, "BEB on G₀W₀'s levels": 24.5}, {"member": "HfCl4(OH2) (L = OH2, aqua)", "BEB on Hartree–Fock's levels": 17.8, "BEB on G₀W₀'s levels": 20.1}, {"member": "HfCl4(OMe2) (L = OMe2, dimethyl ether)", "BEB on Hartree–Fock's levels": 22.3, "BEB on G₀W₀'s levels": 25.3}, {"member": "HfCl4(thf) (L = thf, tetrahydrofuran)", "BEB on Hartree–Fock's levels": 26.2, "BEB on G₀W₀'s levels": 29.9}, {"member": "HfCl4(SMe2) (L = SMe2, dimethyl sulfide)", "BEB on Hartree–Fock's levels": 24.2, "BEB on G₀W₀'s levels": 27.7}], "agreement": {"BEB on G₀W₀'s levels against BEB on Hartree–Fock's levels": {"on_each_member's_sign": {"agree": 14, "disagree": 0}, "on_each_pair's_order": {"agree": 90, "disagree": 0, "too_close_to_tell": 1}, "mean_difference": 3.09, "mean_absolute_difference_as_percent_of_the_mean_size": 13.9, "mean_absolute_difference_in_changes_between_members_as_percent_of_their_mean_size": 19.1}}}, {"quantity": "the mean static electronic polarisability, in Å³", "methods_and_checks": ["ωB97M-V without its VV10 term, in PySCF, with all electrons in x2c-TZVPPall and diffuse functions. The polarisability is the electronic part alone, from the dipole in small static fields. The check that follows covers only the members that are marked as within it. On 16 measured polarisabilities (of hydrides, halides, three metallocenes and OsO4), ωB97M-V is off by a mean of 0.31 Å³ (3.6%), which passes the limit of 6% that was set beforehand, as do its trends."], "members": [{"member": "HfCl4(C2H4) (L = C2H4, ethylene)", "ωB97M-V": 17.8}, {"member": "HfCl4(CO) (L = CO, carbonyl)", "ωB97M-V": 16.0}, {"member": "HfCl4(PH3) (L = PH3, phosphine)", "ωB97M-V": 18.5}, {"member": "HfCl4(PMe3) (L = PMe3, trimethylphosphine)", "ωB97M-V": 23.7}, {"member": "HfCl4(AsH3) (L = AsH3, arsine)", "ωB97M-V": 19.2}, {"member": "HfCl4(NH3) (L = NH3, ammine)", "ωB97M-V": 15.9}, {"member": "HfCl4(NHMe2) (L = NHMe2, dimethylamine)", "ωB97M-V": 19.2}, {"member": "HfCl4(NMe3) (L = NMe3, trimethylamine)", "ωB97M-V": 20.8}, {"member": "HfCl4(py) (L = py, pyridine)", "ωB97M-V": 23.6}, {"member": "HfCl4(NCMe) (L = NCMe, acetonitrile)", "ωB97M-V": 18.8}, {"member": "HfCl4(OH2) (L = OH2, aqua)", "ωB97M-V": 15.3}, {"member": "HfCl4(OMe2) (L = OMe2, dimethyl ether)", "ωB97M-V": 18.6}, {"member": "HfCl4(thf) (L = thf, tetrahydrofuran)", "ωB97M-V": 21.4}, {"member": "HfCl4(SMe2) (L = SMe2, dimethyl sulfide)", "ωB97M-V": 21.1}]}]}